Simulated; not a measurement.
{"material": "amorphous Ta₇₄Ge₁₇Ti₉ oxide", "nominal_atomic_percent": {"Ge": 5.04, "O": 70.33, "Ta": 21.96, "Ti": 2.67}, "how_its_cells_were_made": "The learned potential PET-MAD-S 1.6 cooled 6 melts of about 100 atoms (starting temperature 4100 to 4400 K) at 89 to 97 K/ps, with its pressure corrected to DFT's, to 45% of their starting temperature, and then to 300 K in a few ps. VASP, in r²SCAN+rVV10 without spin, then relaxed each glass's atoms and volume at 0 K. Springs kept the hot anions from pairing. So fast a quench leaves more disorder than a real glass has, and the composition may really crystallise or unmix.", "cell": "Number 2 of 6. One cell's values scatter about the glass's.", "atoms_in_the_cell": {"Ge": 5, "O": 69, "Ta": 22, "Ti": 2}, "structure": {"method": "A learned potential's quench, last relaxed in r²SCAN+rVV10 by our DFT code.", "cubic_cell_side_angstrom": 11.303, "positions_angstrom": {"Ge": [[0.6, 0.68, 1.15], [2.51, 1.04, 3.79], [5.1, 7.6, 4.48], [2.39, 2.72, 9.31], [8.38, 5.99, 2.78]], "O": [[5.89, 8.16, 3.04], [5.97, 10.86, 2.2], [8.44, 7.98, 6.95], [10.05, 5.49, 2.91], [10.93, 4.97, 0.44], [8.91, 2.93, 1.7], [7.46, 9.18, 0.22], [11.08, 9.32, 3.93], [3.62, 0.94, 6.32], [1.03, 6.91, 3.53], [6.67, 5.4, 7.21], [10.58, 11.06, 1.76], [4.21, 3.81, 5.14], [8.99, 8.09, 9.94], [10.39, 10.33, 7.48], [2.37, 10.73, 4.48], [8.48, 9.44, 2.71], [10.78, 9.19, 11.22], [3.42, 7.94, 4.34], [6.49, 2.75, 4.38], [1.99, 1.0, 2.15], [0.74, 2.14, 9.2], [3.98, 9.63, 6.67], [9.4, 2.84, 10.38], [3.41, 5.9, 0.03], [8.33, 10.37, 8.94], [4.54, 4.62, 2.38], [1.8, 10.77, 8.46], [2.02, 3.85, 10.59], [10.84, 4.55, 8.84], [0.15, 3.89, 6.07], [6.66, 10.14, 7.15], [8.17, 6.91, 4.25], [2.7, 8.89, 10.59], [1.48, 10.98, 11.27], [1.75, 4.43, 2.12], [4.19, 1.39, 3.4], [10.45, 0.08, 9.92], [6.49, 2.11, 1.58], [3.4, 1.35, 9.55], [3.98, 2.59, 0.73], [0.93, 7.11, 0.89], [0.21, 2.25, 0.58], [0.99, 0.73, 6.51], [5.78, 5.94, 4.69], [4.2, 11.22, 0.37], [9.16, 5.48, 6.41], [1.45, 9.02, 5.99], [5.72, 7.17, 0.08], [2.78, 3.45, 7.77], [4.69, 10.16, 9.16], [5.57, 2.86, 7.66], [1.78, 2.36, 4.65], [5.03, 5.05, 9.34], [7.38, 4.58, 3.05], [8.25, 0.35, 0.1], [9.48, 2.88, 4.78], [6.74, 2.86, 10.25], [7.65, 5.46, 9.87], [8.18, 6.72, 1.22], [3.92, 7.6, 8.45], [1.84, 9.29, 2.21], [5.91, 7.92, 6.05], [6.33, 7.76, 9.09], [10.29, 1.9, 7.23], [8.37, 0.78, 3.31], [10.93, 0.79, 4.13], [8.87, 10.44, 5.32], [8.28, 3.43, 7.91]], "Ta": [[1.57, 8.66, 4.06], [11.1, 3.56, 10.57], [0.01, 2.06, 5.44], [9.99, 4.03, 7.28], [9.09, 10.0, 10.57], [6.73, 4.09, 8.74], [7.58, 6.53, 6.04], [7.58, 7.15, 10.7], [3.25, 10.81, 10.13], [8.53, 9.83, 7.05], [5.34, 8.9, 7.83], [8.18, 2.6, 3.48], [1.23, 8.95, 0.47], [2.4, 10.56, 6.51], [7.99, 2.16, 0.21], [0.41, 5.78, 2.09], [3.28, 4.3, 1.02], [4.07, 2.71, 6.61], [4.55, 6.69, 9.98], [4.93, 1.09, 1.7], [9.73, 10.63, 3.55], [11.28, 0.44, 8.31]], "Ti": [[6.85, 9.32, 1.99], [5.54, 4.28, 3.9]]}}, "density": {"method": "The volume that VASP's r²SCAN+rVV10 gave after the learned potential's quench.", "known_error": "It was 4% from the measured density (root mean square) in 45 oxide glasses and dense films.", "g_per_cm3": 6.37}, "thermal_conductivity": {"method": "Calculated by the harmonic theory of Allen and Feldman, in r²SCAN+rVV10 without spin, by our plane-wave PAW DFT code. That relaxed the cell's atoms again at its volume, to 0.003 eV/Å, and found its force constants by perturbation theory, at 500 eV and Γ. They were interpolated to 4×4×4 wavevectors, with the long-ranged forces of the Born charges. A mode's diffusivity sums its couplings to the others by the heat flux, and we gave that sum's delta function a Gaussian's standard deviation of 1.1 meV, which is four spacings of the lower half of the modes. The modes have Bose–Einstein statistics, and the structure is frozen at every temperature. Anharmonicity, the long free paths of sound waves, any electrons' heat and a film's interfaces are left out.", "known_error": "It usually reads low, and it failed its check on films. For about 55 bulk oxide glasses at room temperature, it gave a median 0.8 of the measured value, and 0.65 to 1.1 for eight in ten. About a quarter of those were measured as diffusivities, which we multiplied by our own heat capacities. For 19 oxide and nitride films the median was 0.8 too, but that range was 0.5 to 1.6, and it predicted the changes between one laboratory's films no better than assuming none. In–Zn and In–Ga–Zn oxides read 0.45 to 0.75, and no oxide of Hf or Zr could be checked. Other temperatures are nearly unchecked, and the cold values can be much lower still, as Si₃N₄'s was at 100 K.", "at_300_k_w_per_m_k": 0.591, "along_x_y_and_z_at_300_k_w_per_m_k": [0.612, 0.56, 0.6], "by_temperature_w_per_m_k": {"100 K": 0.324, "150 K": 0.428, "200 K": 0.499, "250 K": 0.551, "300 K": 0.591, "400 K": 0.643, "500 K": 0.675, "600 K": 0.695}}, "dielectric_response": {"method": "Perturbation theory in r²SCAN+rVV10 by our DFT code, on a shifted 2×2×2 mesh, with the ions' part from the harmonic modes at Γ. One soft mode can dominate that part in a cell.", "known_error": "These weren't themselves checked against measurements. In 356 oxide cells both constants were a median 2% above those of a method in VASP, whose static constant erred by about 25% against measured oxides. That one was 1.6 to 1.8 times too high for five of nine films with much La or Zr, and only 0.4 to 0.6 of the four highest measured constants, those of Nb₂O₅, SrTa₂O₆, LaLuO₃ and a bismuth borate.", "electronic_dielectric_constant": 3.93, "static_dielectric_constant": 15.8, "mean_born_charges_e": {"Ge": 3.92, "O": -2.42, "Ta": 6.25, "Ti": 5.03}}, "run_times": ["r²SCAN+rVV10 relaxation, perturbation theory with a field and Allen–Feldman sums in our DFT code (98 atoms): 722 s on 16 vCPUs (AMD EPYC)."]}